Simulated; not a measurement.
{"title": "HCl breaking the Si–Si dimer bond of (*O)(*Si)(*SiCl)SiCl, on Si(100)-(2×1), with one Cl on each dimer atom", "sort": "cleavage of a dimer bond", "process": "chemical etching, by neutral molecules or atoms in a vacuum, with no ions, light or solvent", "equation": "(*O)(*Si)(*SiCl)SiCl + HCl(g) → (*O)(*Si)SiCl₂ + *SiHCl", "notation": "A star marks an atom that is bound to the rest of the solid, a dot a dangling bond, and (g) one molecule or atom in the gas.", "surface": "Si(100)-(2×1), with one Cl on each dimer atom. An O atom was put into one of the reacting atom's bonds to the solid.", "molecules": ["HCl, hydrogen chloride"], "series": [{"series": "A molecule breaks one of a surface atom's bonds (the proton's relay: none; the surface: Si(100)-(2×1), with one Cl on each dimer atom; the site: 1; the bond: to *SiCl (a dimer bond); the atom's end groups: Cl; the atom's bonds to the solid: 3; the O atoms in its back bonds: 1)", "what_changes": "the etchant", "here": "HCl"}, {"series": "A molecule breaks one of a surface atom's bonds (the etchant: HCl; the proton's relay: none; the surface: Si(100)-(2×1), with one Cl on each dimer atom; the site: 1; the atom's end groups: Cl; the atom's bonds to the solid: 3; the O atoms in its back bonds: 1; the kind of bond: one to the solid)", "what_changes": "the bond", "here": "to *SiCl (a dimer bond)"}, {"series": "A molecule breaks one of a surface atom's bonds (the etchant: HCl; the proton's relay: none; the surface: Si(100)-(2×1), with one Cl on each dimer atom; the site: 1; the bond: to *SiCl (a dimer bond); the atom's end groups: Cl; the atom's bonds to the solid: 3)", "what_changes": "the O atoms in its back bonds", "here": "1"}, {"series": "A molecule breaks one of a surface atom's bonds (the etchant: HX; the proton's relay: none; the surface: Si(100)-(2×1), with one X on each dimer atom; the site: 1; the bond: to *SiX (a dimer bond); the atom's end groups: X; the atom's bonds to the solid: 3; the O atoms in its back bonds: 1)", "what_changes": "the halogen X", "here": "Cl"}], "method": {"slab": "The slab was cut from the bulk crystal, with 7 atomic layers and an H-capped back. The lowest 2 layers and their H are held. For this record DFT relaxed all but the 32 held atoms of the slab's 81 (Si₅₆H₁₆OCl₈), in a periodic cell of 10.87 by 10.87 Å at 90° (1.18 nm²) that is 27.5 Å high. The cell's sides and the held atoms' places were set beforehand, with our DFT code, another plane-wave PAW code.", "dft": "Plane-wave PAW DFT in VASP 6.6.1, with a cutoff of 500 eV, a 2×2 mesh of k-points shifted from Γ by 0.5 and 0.5 of a step, Gaussian smearing of 0.01 eV and a dipole correction. Each gas is one molecule in a box, at the same cutoff. The PAW datasets are VASP's Cl_h, H_GW, O_GW_new and Si, whose projectors are applied in real space on slabs. Structures were converged on r²SCAN+rVV10's own forces, to 0.03 eV/Å unless a doubt says otherwise, by our optimiser, in which a learned potential only chooses the next point. Each energy is then a single point from a fresh start, with its total moment held at a whole number. Where a closed shell on a slab had orbitals that polarise easily, or a narrow gap, a start with opposed moments was tried too, and a triplet if that won, if the gap was narrow or, in r²SCAN+rVV10, if one atom had filled and empty levels close together. A molecule with a small gap was tried at other total moments. Other methods began from r²SCAN+rVV10's moments, and on a slab kept an open shell's total. The lowest state is given, and that search can miss a lower one. The values in HSE06-D3(BJ), rev-vdW-DF2 and RPBE are such single points on r²SCAN+rVV10's structures, and not those methods' own minima or saddles. RPBE has no dispersion term, so can put a state that dispersion binds, as it does a large adsorbed molecule, far too high. Short launches in RPBE start each run, seed its spins, and print the charges of r²SCAN+rVV10's orbitals, which they then hold still. Their energies and forces, of which VASP can warn, aren't used. HSE06's exact exchange is on VASP's coarser grid (PRECFOCK = Fast), which by an estimate puts about 1% of such cases off by 0.02 to 0.05 eV, or over 10% of a small value.", "search": "Paths were searched with the potential PET-MAD (PET-MAD-S 1.6, learned from r²SCAN without spin), with D3(BJ) added. From 1 choice of reacting atoms it relaxed 240 poses with the bonds half made, tried to climb from 12 of them to saddles, and drove the bonds from 78 other starts, and found 8 paths, repeats included. 2 of the lowest paths were then tried in DFT. A path, or another reaction altogether, may exist. Beside those counts, a second search from 28 new starts, with another learned potential, offered DFT one further path.", "zero_point_terms": "They are harmonic, from the vibrations of 10 atoms at and around the reacting bonds, with all the others held. DFT's are from central differences of 0.03 Å, which soften the turning of an X–H, so that a free H₂'s or HF's reads up to about 200i cm⁻¹. "}, "known_errors": ["Where 17 saddles from the same search were set against experiments, mostly for small molecules on silicon and metals, r²SCAN+rVV10's energy from the gas was off by 0.38 eV on average (70% of their mean size), and too low in 16. Against seven measured activation energies of eliminations from silanes, halodisilanes and germanes in the gas, r²SCAN+rVV10 with zero-point terms was off by 0.18 eV on average (8%), and missed our mark on the changes between like reactions (0.28 eV off, or about 100% of their mean size). On those molecules ωB97M-V (7%) and CCSD(T) (5%) met our marks. The highest step of one atom's removal didn't predict the measured activation energies of eight whole etches of Si and SiO₂, and missed our mark. Three of those, all by halogens or their atoms, had a stage for which no path to a stable product was found, and the other five were off by 0.8 eV on average (about 80%). These checks, and any counts of repeated searches, are from calculations in our DFT code, another code. The quickest 26 of 28 steps that were searched afresh in both codes had the same sort of outcome, though in one a search found only a part of the path. Their r²SCAN+rVV10 barriers and other energies differed by a mean 0.018 eV (under 2%), and by at most 0.05 eV but for two reaction energies (0.13 and 0.28 eV), whose searches probably found different products. The other 2 weren't compared.", "In a random 44 steps with a whole barrier, a harder search from another seed moved that by a mean 0.04 eV (3%), and lowered no highest saddle by over 0.05 eV, but in two it found only a barrier 0.3 or 0.5 eV (5 or 48%) higher. Of eight with a partial or stray path, it lowered one by 1.05 eV (75% of those barriers' mean). Of 11 with no barrier, it gave a saddle in one. ", "Energies are electronic ones, extrapolated to no smearing, with no zero-point, thermal or entropy terms and no spin–orbit coupling. They hold for this slab and coverage, and the slab's size wasn't varied for this case."], "reacting_bonds": {"mechanism_searched": "The reacting Si atom gains Cl, and the Si atom from which it parts gains H.", "where_the_product's_search_began": "directly", "bonds_to_form": ["Si49–Cl82", "Si52–H83"], "bonds_to_break": ["Cl82–H83", "Si49–Si52"]}, "outcome": "No path for this step was found, so the barrier is unknown. The search ended thus: “It reacted in another way first.” The product is the lowest that a separate search with the potential found, relaxed by DFT.", "values": [{"quantity": "barrier", "definition": "No path was found.", "eV": null}, {"quantity": "adsorption energy", "definition": "The energy of the adsorbed complex less that of the reactants apart. It's negative where the gas binds, before it reacts. Only places near the reacting sites were searched.", "eV": {"r²SCAN+rVV10": -0.16, "HSE06-D3(BJ)": -0.17, "rev-vdW-DF2": -0.15, "RPBE": 0.04}, "agreement": "The slab's 3 methods with dispersion agree on the sign, and span 0.02 eV, or 13% of r²SCAN+rVV10's value. RPBE, without dispersion, has the opposite sign to r²SCAN+rVV10.", "zero_point_term_to_add_eV": {"r²SCAN+rVV10": 0.02}}, {"quantity": "reaction energy", "definition": "The energy of the surface after the step less that of the reactants apart. It's negative where the step releases energy.", "eV": {"r²SCAN+rVV10": -0.62, "HSE06-D3(BJ)": -0.57, "rev-vdW-DF2": -0.52, "RPBE": 0.36}, "agreement": "The slab's 3 methods with dispersion agree on the sign, and span 0.10 eV, or 16% of r²SCAN+rVV10's value. RPBE, without dispersion, has the opposite sign to r²SCAN+rVV10.", "zero_point_term_to_add_eV": {"r²SCAN+rVV10": 0.08}}], "states": {"about": "All of these are r²SCAN+rVV10's, unless a key names another method. An atom's number is its place in the cell, and a bonded neighbour is any atom within about 1.3 times the sum of the covalent radii, which at a saddle can be a mere contact. Energies count from the surface before the step, with any arriving gas far away. Stiff vibrations are the harmonic ones above 1300 cm⁻¹, of the atoms around the reacting bonds alone. A slab's gap and edges are those of the whole thin slab at its k-points, surface states and underside included, so they aren't the material's own. Those points omit Γ, so they can overstate even the slab's gap, and serve only to compare states. Where a molecule has no bound empty level, its LUMO is a state of its box. The dipole is the whole cell's, and is positive where its positive end is on top. Bader's charges are left out where their basins were doubtful, and on a slab with covalent bonds between like atoms, where their signs can mislead. Hirshfeld's are on another scale, and are usually several times smaller. ", "in_order": [{"state": "the surface before the step", "is": "a minimum", "lengths_Å": {"Si49–Si52": 2.41}, "bonded_neighbours_Å": {"Si49": "O81 1.63, Cl73 2.04, Si41 2.35, Si52 2.41", "Si52": "Cl76 2.06, Si44 2.35, Si43 2.36, Si49 2.41"}, "hirshfeld_charges_e": {"Si49": 0.24, "Si52": 0.09}, "gap_eV": {"r²SCAN+rVV10": 1.71, "HSE06-D3(BJ)": 2.16}, "band_edges_from_the_vacuum_eV": {"r²SCAN+rVV10": {"highest_filled": -6.27, "lowest_empty": -4.56}, "HSE06-D3(BJ)": {"highest_filled": -6.61, "lowest_empty": -4.45}}, "dipole_e_Å": -0.66}, {"state": "the arriving gas", "is": "a molecule of HCl", "lengths_Å": {"Cl82–H83": 1.28}, "stiff_vibrations_per_cm": [2979], "bonded_neighbours_Å": {"Cl82": "H83 1.28", "H83": "Cl82 1.28"}, "hirshfeld_charges_e": {"Cl82": -0.11, "H83": 0.11}, "homo_lumo_gap_eV": {"r²SCAN+rVV10": 7.79, "HSE06-D3(BJ)": 8.3}}, {"state": "the adsorbed complex", "is": "a minimum off the path, the lowest that was found with the gas whole, which may lie at another site", "energy_eV": -0.16, "lengths_Å": {"Cl82–H83": 1.28, "H83–Cl76": 2.59, "Cl82–Cl75": 3.8}, "stiff_vibrations_per_cm": [2900], "bonded_neighbours_Å": {"Cl75": "Si51 2.06", "Cl76": "Si52 2.07", "Cl82": "H83 1.28", "H83": "Cl82 1.28"}, "hirshfeld_charges_e": {"Cl75": -0.08, "Cl76": -0.07, "Cl82": -0.12, "H83": 0.06}, "gap_eV": {"r²SCAN+rVV10": 1.71, "HSE06-D3(BJ)": 2.16}, "dipole_e_Å": -0.85}, {"state": "the surface after the step", "is": "a minimum", "energy_eV": -0.62, "lengths_Å": {"Si49–Cl82": 2.04, "Si52–H83": 1.48, "Cl82–H83": 2.56, "Si49–Si52": 3.78}, "stiff_vibrations_per_cm": [2242], "bonded_neighbours_Å": {"Si49": "O81 1.62, Cl82 2.04, Cl73 2.05, Si41 2.32", "Si52": "H83 1.48, Cl76 2.04, Si43 2.32, Si44 2.34", "Cl82": "Si49 2.04", "H83": "Si52 1.48"}, "hirshfeld_charges_e": {"Si49": 0.31, "Si52": 0.14, "Cl82": -0.06, "H83": -0.09}, "gap_eV": {"r²SCAN+rVV10": 1.7, "HSE06-D3(BJ)": 2.16}, "band_edges_from_the_vacuum_eV": {"r²SCAN+rVV10": {"highest_filled": -6.25, "lowest_empty": -4.54}, "HSE06-D3(BJ)": {"highest_filled": -6.56, "lowest_empty": -4.4}}, "dipole_e_Å": -0.64}]}, "structures": {"about": "Positions in Å of the reacting groups and the atoms that hold them, with the vacuum along +z. The minima and saddles are r²SCAN+rVV10's. The slab is periodic in its plane, so two bonded atoms may be printed a cell apart.", "the surface before the step": "Si41 4.22 6.77 13.77; Si43 4.00 1.46 13.74; Si44 6.76 4.14 13.72; Si49 3.55 5.07 15.26; Si52 5.03 3.19 14.98; Cl73 3.60 5.56 17.24; Cl76 5.67 2.50 16.81; O81 1.99 4.77 14.90", "the surface after the step": "Si41 4.25 6.80 13.76; Si43 4.00 1.32 13.67; Si44 6.79 4.11 13.69; Si49 3.05 5.95 15.56; Si52 5.18 2.91 14.89; Cl73 2.33 7.72 16.30; Cl76 5.77 2.32 16.75; O81 1.85 5.00 15.02; Cl82 3.91 5.17 17.23; H83 4.10 3.90 15.02"}, "run_times": ["relaxations with the learned potential PET-MAD and D3(BJ) (81 atoms): 84 s on 8 vCPUs (AMD EPYC).", "r²SCAN+rVV10 relaxation in VASP, with the learned potential PET-MAD choosing the steps (81 atoms): 553 s on 16 vCPUs (AMD EPYC).", "r²SCAN+rVV10 single point in VASP, after a rough start in RPBE, 7 runs (81 to 83 atoms): 249 to 436 s each on 32 vCPUs (AMD EPYC, Intel Xeon).", "search for the step's paths with the learned potential PET-MAD and D3(BJ), 2 runs (83 atoms): 1,849 to 3,367 s each on 16 vCPUs (AMD EPYC, Intel Xeon).", "starts for a second search with the learned potential PET-MAD and D3(BJ), 2 runs (83 atoms): 116 to 185 s each on 8 vCPUs (AMD EPYC, Intel Xeon).", "searches for saddles and their ends with a learned potential, and not DFT, 2 runs (83 atoms): 55 to 155 s each on one shared H100.", "single points on a second search's paths with the learned potential PET-MAD and D3(BJ), 2 runs (83 atoms): 27 to 29 s each on 4 vCPUs (AMD EPYC).", "r²SCAN+rVV10 relaxation in VASP, with the learned potential PET-MAD choosing the steps, 6 runs (81 to 83 atoms): 296 to 790 s each on 32 vCPUs (AMD EPYC, Intel Xeon).", "r²SCAN+rVV10 relaxation of a molecule in VASP, with the learned potential PET-MAD choosing the steps (2 atoms): 57 s on 8 vCPUs (AMD EPYC).", "r²SCAN+rVV10 single point of a molecule in VASP, after a rough start in RPBE (2 atoms): 91 s on 8 vCPUs (AMD EPYC).", "r²SCAN+rVV10 search for saddles and their ends in VASP, with the learned potential PET-MAD choosing the steps, 2 runs (83 atoms): 18,614 to 21,540 s each on 32 vCPUs (AMD EPYC).", "search for the lowest product with the learned potential PET-MAD and D3(BJ) (83 atoms): 114 s on 16 vCPUs (Intel Xeon).", "rev-vdW-DF2 single point of a molecule in VASP, after a rough start in RPBE (2 atoms): 48 s on 8 vCPUs (AMD EPYC).", "RPBE single point of a molecule in VASP, after a rough start in RPBE (2 atoms): 26 s on 8 vCPUs (AMD EPYC).", "HSE06-D3(BJ) single point of a molecule in VASP, after a rough start in RPBE (2 atoms): 37 s on 8 vCPUs (AMD EPYC).", "rev-vdW-DF2 single point in VASP, after a rough start in RPBE, 4 runs (81 to 83 atoms): 184 to 347 s each on 16 vCPUs (AMD EPYC, Intel Xeon).", "RPBE single point in VASP, after a rough start in RPBE, 4 runs (81 to 83 atoms): 191 to 260 s each on 16 vCPUs (AMD EPYC).", "HSE06-D3(BJ) single point in VASP, after a rough start in RPBE, 4 runs (81 to 83 atoms): 857 to 1,477 s each on 32 vCPUs (AMD EPYC, Intel Xeon).", "r²SCAN+rVV10 force constants by finite differences in VASP, 4 runs (81 to 83 atoms): 5,640 to 8,922 s each on 32 vCPUs (AMD EPYC).", "r²SCAN+rVV10 force constants by finite differences in VASP (2 atoms): 359 s on 8 vCPUs (AMD EPYC)."]}